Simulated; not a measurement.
{"formula": "Ba(N3)2", "space_group": "P2_1/m", "property": "the electronic and static permittivities, Born charges and optical vibrations at Γ", "method": {"name": "the dielectric response, starting from the crystal as relaxed in LDA", "program": "our DFT code", "run_in": "LDA", "as_run": ["Our DFT code calculated the response to a field and the vibrations at Γ by perturbation theory in LDA, for the relaxed crystal."], "by_quantity": ["birefringence: LDA, of the electrons alone, at long wavelengths; in size", "refractive index: LDA, of the electrons alone, at long wavelengths"], "in_general": "Perturbation theory gives the electronic permittivity and, except in most magnets, the Born charges. Where it can't take the ground state's functional, another stands in. Harmonic vibrations give the ions' part. Against measurements, r²SCAN's electronic permittivity was typically 5% off (HSE06's 2%), at worst 31% high or 66% low, and the top frequency 3%. Across 120 crystals, r²SCAN's static permittivity was typically 4% off below 20, and 21% above. Our DFT code gives the electrons' response and force constants. A repeat uses VASP. Our own scripts take slopes where runs give only forces or Berry phases, impose symmetry and sum rules, find the modes, and apply Gonze and Lee's formulas."}, "notes": ["Our DFT code calculated the response to a field and the vibrations at Γ by perturbation theory in LDA, for the relaxed crystal."], "structure": {"cell": {"a": 5.348, "b": 4.243, "c": 9.349, "beta": 99.42}, "sites": [["Ba", "2e", 0.1695, 0.25, 0.2155], ["N", "2e", 0.137, 0.25, 0.904], ["N", "2e", 0.3531, 0.25, 0.8938], ["N", "2e", 0.5676, 0.25, 0.886], ["N", "2e", 0.7045, 0.25, 0.327], ["N", "2e", 0.7413, 0.25, 0.454], ["N", "2e", 0.7778, 0.25, 0.5812]], "relaxed_in": "LDA", "starting_structure": "a measured one from the Crystallography Open Database"}, "values": {"electronic_permittivity": 3.31, "static_permittivity": 6.8, "refractive_index": 1.819, "birefringence": 0.347, "lowest_optical_vibration_at_Γ_in_cm⁻¹": 45, "highest_vibration_at_Γ_without_the_longitudinal_shift_in_cm⁻¹": 2221, "highest_vibration_at_Γ_with_the_longitudinal_shift_in_cm⁻¹": 2262}, "notes_on_the_results": {"notes": ["Electronic permittivity ε∞, with the ions held: 2.61 along b, and from 3.46 to 3.86 in the plane of a and c, with a mean of 3.31. Well below the gap and above the vibrations, the mean gives a refractive index of 1.819, and the birefringence is 0.347.", "Born charges in e, as means over directions, with their range over an element's sites: Ba +2.91, N −1.60 to +1.40.", "Static permittivity, with the ions free and the cell held: 5.23 along b, and from 7.19 to 8.02 in the plane of a and c, with a mean of 6.81. Of the 3.51 that the ions add to the mean, 0.97 comes from the vibration at 162 cm⁻¹ (kinetic energy 72% N and 28% Ba), 0.93 from that at 133 cm⁻¹ (69% N and 31% Ba) and 0.49 from that at 187 cm⁻¹ (79% N and 21% Ba). The lowest vibration that adds 0.1 or more is at 103 cm⁻¹ (95% N), and adds 0.13. The polar vibrations' mean frequency, weighted by what each adds and taken over inverse squares, is 153 cm⁻¹.", "Optical vibrations at Γ, without the longitudinal shift, run from 45 to 2221 cm⁻¹, and number 39. The lowest one's kinetic energy is 67% Ba and 33% N, and the highest one's 100% N. With the field that a long polar wave brings, the highest frequency in any direction is 2262 cm⁻¹."]}, "run_times": {"this_calculation": ["Our DFT code, LDA DFPT Γ-point phonons, permittivity and Born charges with their ground state (14 atoms, 48 k-points, 192-point k-mesh for the field's response in a reduced basis): 69 s on 16 vCPUs (AMD EPYC)."]}}